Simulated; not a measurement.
{"formula": "KY(SeO3)2", "space_group": "Pnma", "property": "large polarons", "method": {"name": "r²SCAN, by Fröhlich's model and Feynman's solution of it, from the band masses, the Born charges and the vibrations at Γ", "program": "dft", "known_error": "In our tests on six simple semiconductors and halides, the electrons' coupling lay within 20% of the value that follows from measurements in five (listed by Devreese, arXiv:cond-mat/0004497) and was half of it in CuCl (whose measured phonon we took from memory), and holes, edges of d or f bands and compounds of Pb, Bi or Po weren't tested."}, "notes": ["Spin–orbit coupling is left out. Where an edge is made of the levels of Se, other than s levels, it can change that carrier's mass severalfold, and the other values change with the mass.", "Masses are in electron masses, at the polar phonons' energy from each band edge, and α is the Fröhlich coupling. The model leaves out short-range forces, which can trap a carrier whatever its α.", "Here k is in the reciprocal vectors of the cell that is given.", "The remaining notes are on the crystal's structure and ground state.", "The gap in r²SCAN is typically 20 to 30% too narrow, by our tests."], "values": {"electron_frohlich_coupling": null, "electron_polaron_binding_meV": null, "electron_polaron_mass_m_e": null, "hole_frohlich_coupling": 6.92, "hole_polaron_binding_meV": null, "hole_polaron_mass_m_e": null, "mean_longitudinal_polar_phonon_meV": 45}, "structure": {"cell": {"a": 13.432, "b": 5.737, "c": 8.705}, "sites": [["K", "4c", 0.1245, 0.25, 0.0053], ["Y", "4c", 0.4027, 0.25, 0.1925], ["Se", "4c", 0.2057, 0.25, 0.4885], ["Se", "4c", 0.4313, 0.25, 0.7802], ["O", "4c", 0.3255, 0.25, 0.4247], ["O", "4c", 0.475, 0.25, 0.9623], ["O", "8d", 0.0057, 0.5206, 0.2029], ["O", "8d", 0.2085, 0.0186, 0.6101]], "relaxed_in": "r²SCAN", "starting_structure": "a measured one from the Crystallography Open Database"}, "ground_state": {"method": "r²SCAN", "program": "dft", "energy_above_hull_meV_per_atom": 0, "magnetic_order": "none"}, "notes_on_the_results": {"notes": ["ε∞ is 2.96 and ε₀ is 8.51, and 1/ε∞ − 1/ε₀, as a mean over directions, is 0.218. The longitudinal polar modes that screen most lie between 15 and 105 meV. One mean stands for them only roughly.", "Electrons, at a point near k = (0, 0.1, 0.27): the conductivity mass is 5.9, and α uses ⟨√m⟩² = 7.1. Summed over the polar modes, α is 10.94, and with a mean phonon of 45 meV the length √(ħ/2mω) is 3.5 Å. The polaron is bound by 695 meV, and its mass is 1200. With the band's anisotropy, the coupling adds to the polaron's mass, to first order, as α = 12.11 would in a round band. By direction and band, the masses run from about 4.5 to 26 or more, so one mass stands for them only roughly. The polaron's binding and mass are unsure, since so strongly coupled a carrier may well trap itself and hop, which a large polaron's model doesn't describe. None of these numbers for the electrons counts as a value, since in some directions their band turns back short of the energy at which its mass is fitted, so that the fitted masses jump from one direction to the next.", "Holes, at Γ: the conductivity mass is 2.5, and α uses ⟨√m⟩² = 2.8. Summed over the polar modes, α is 6.92, and with a mean phonon of 45 meV the length √(ħ/2mω) is 5.5 Å. The polaron is bound by 360 meV, and its mass is 47. With the band's anisotropy, the coupling adds to the polaron's mass, to first order, as α = 8.24 would in a round band. By direction and band, the masses run from about 1.3 to 8.2 or more, so one mass stands for them only roughly. The polaron's binding and mass count as no value, since so strongly coupled a carrier may well trap itself and hop, which a large polaron's model doesn't describe.", "Each band within 0.12 eV of an edge is calculated out to 0.4 Å⁻¹ from it, and interpolated smoothly between the calculated directions. The conductivity mass is from the carriers' mean squared speed in those bands, by Boltzmann's weights. Their kT is set to two fifths of the phonons' energy, so that a parabolic band's current would be carried at that energy.", "For the coupling and the range of masses, a band is taken as a parabola in each direction, which understates α and the polaron's mass where it flattens further out. Where it doesn't reach the phonons' energy, the parabola is fitted where it comes nearest to that, and is rough. In the coupling, a split-off band counts by its Boltzmann factor at 300 K, or is left out if it's over 0.04 eV away and flat in some direction. A polaron's mass is the conductivity mass times the factor that Feynman's whole solution gives for the ellipsoid that best fits its band."]}, "run_times": {"this_property": ["r²SCAN DFPT Γ-point phonons, permittivity and Born charges with their ground state (40 atoms, 16 k-points, further k-points of its own for the field's response): 3.1 min on 16 vCPUs (Intel Xeon).", "r²SCAN single point with band energies, 2 runs (40 atoms, 16 k-points): 19 s (bands at 56 k-points) and 42 s (bands at 204 k-points) on 16 vCPUs (AMD EPYC).", "r²SCAN single point with band energies (40 atoms, 16 k-points, bands at 1 k-point): 14 s on 4 vCPUs (AMD EPYC).", "Together these used 67 vCPU-minutes."]}}